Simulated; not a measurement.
{"formula": "CsK2Sn2Br7", "space_group": "Imm2", "property": "band gap", "method": {"name": "HSE06, without phonons or spin–orbit coupling, but for the values that name the coupling", "program": "dft", "known_error": "In our tests on 31 oxides and halides of Zn, Cd, Ga, In, Ge, Sn or Sb, HSE06's gap was nearly always narrower than the measured one, by 0.55 eV on average."}, "notes": ["The change that spin–orbit coupling makes to the gap is from HSE06 made self-consistent with it.", "If this is a halide perovskite, its gap with the coupling is far too narrow: in our tests by 0.5 eV with germanium, and in static cubic cells by 1.1 to 2.1 with tin and 1.5 with lead.", "Coordinates of k are in the reciprocal axes of the conventional cell."], "caution": "The crystal's structure or ground state is in some doubt; see the notes after the results.", "values": {"band_gap_eV": 2.29, "gap_type": "direct", "valence_top_at": "zone-boundary point k = (0.5, 0.5, 0.5)", "conduction_bottom_at": "zone-boundary point k = (0.5, 0.5, 0.5)", "least_direct_gap_eV": 2.29, "band_gap_with_spin_orbit_eV": 2.17, "least_direct_gap_with_spin_orbit_eV": 2.17}, "structure": {"cell": {"a": 6.079, "b": 23.143, "c": 6.325}, "sites": [["Cs", "2a", 0, 0, 0], ["K", "4d", 0, 0.2593, 0.5526], ["Sn", "4d", 0, 0.3805, 1.0008], ["Br", "2b", 0, 0.5, 0.9056], ["Br", "4d", 0, 0.1147, 0.5027], ["Br", "4d", 0, 0.2503, 1.0558], ["Br", "4d", 0, 0.3982, 0.418]], "relaxed_in": "r²SCAN+rVV10", "starting_structure": "a calculated one from the Alexandria database"}, "ground_state": {"method": "r²SCAN+rVV10", "program": "dft", "energy_above_hull_meV_per_atom": 49, "band_gap_eV": 1.94, "band_gap_with_spin_orbit_eV": 1.83, "magnetic_order": "none"}, "notes_on_the_results": {"notes": ["The valence bands are as high at the zone-boundary point k = (0.5, 0, 0.5), to within 0.01 eV.", "The remaining notes are on the crystal's structure and ground state.", "The crystal's relaxation moved far from the starting structure."]}, "run_times": {"this_property": ["HSE06 single point with band energies, 2 runs (12 atoms): 7 s (9 k-points, bands at 2 k-points) and 34 s (25 k-points, bands at 3 k-points) on 16 vCPUs.", "HSE06+SOC single point with band energies (12 atoms, 9 k-points, bands at 2 k-points): 1.8 min on 16 vCPUs (Intel Xeon).", "Together these used 39 vCPU-minutes."]}}